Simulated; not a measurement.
{"reaction": "Rh(hfac)(chd) + NH3 → Rh(NH2)(chd) + Hhfac", "what": "Exchange of hfac in (1,3-cyclohexadiene)(hexafluoroacetylacetonato)rhodium with NH3, in the gas", "ligands": {"hfac": "hexafluoroacetylacetonato", "chd": "1,3-cyclohexadiene", "NH2": "amido"}, "about": "Each species is calculated as one uncharged molecule in vacuum, in its lowest form found, whatever its form in a real solid, liquid or vapour. Molecules are chosen to fill series, and some have never been made.", "series": ["Exchange of X in Rh(chd)X with NH3, in the gas"], "method": {"program": "The DFT code, in Gaussian basis sets, with all electrons and scalar relativity (X2C).", "structures": "Shapes, conformers and spins were searched with the learned potential OrbMol-v2. The lowest few of each spin were then relaxed in PBE0-D3(BJ), which also gave the harmonic vibrations. That used x2c-TZVPPall on C and H, and the energies' basis on other atoms.", "energies": "Single points on those structures, each with a search for lower electronic states, in x2c-TZVPPall (quadruple zeta from K on) with added diffuse functions, and with no counterpoise correction. Open shells are unrestricted, and so is a singlet where that lowers it. Each species has the spin that is lowest in ωB97M-V, which is the main method. ωB97M(2) is a double hybrid. Its second-order term can fail badly for a partly filled d shell, above all in the first row.", "CCSD(T)": "On restricted Hartree–Fock orbitals, in x2c-TZVPPall, plus MP2's change on going to x2c-QZVPPall with added diffuse functions. Hf to Hg instead have cc-pwCVTZ-PP and cc-pwCVQZ-PP, with core potentials. The valence is correlated, with any shells just under it, and the rest is frozen. It isn't extrapolated to a complete basis.", "thermal_terms": "An ideal gas at 1 bar, of rigid rotors with PBE0-D3(BJ)'s unscaled harmonic vibrations. The entropy of modes under about 100 cm⁻¹ is damped by Grimme's formula. Only one conformer counts, so entropies and free energies of floppy molecules are rough. All the methods share these terms, and the spin–orbit shift.", "charges_and_bond_orders": "Intrinsic charges and spin populations come from the DFT code's own form of intrinsic atomic orbitals, and bond orders are Wiberg–Mayer indices in similar orbitals.", "spin_orbit_coupling": "Its shift is that of self-consistent two-component PBE0, in a triple-zeta basis with spin–orbit core potentials on heavy atoms. A light degenerate radical has its first-order lowering instead, and a free F, Cl or Br atom has its hydride's shift plus that lowering (an atom's from the DFT code's built-in PBE atom)."}, "check_against_measurements": "This reaction counts as unchecked, as the check had too few cases like it. On 30 measured exchange enthalpies (nearly all the mean, per ligand, of replacing all of a centre's halides, methyls or hydrides with HF or water), ωB97M-V is off by a mean of 5 kJ/mol (11%), and passes the marks that were set beforehand.", "check_of_the_search": "Of 139 random reactions that were searched again, with 2.5 times the effort and other random starts, 0 of 263 species and 2 of 32 saddles came out over 4 kJ/mol lower. The largest fall in a barrier was 41 kJ/mol (13%). The reaction enthalpies moved by a mean of 0.1 kJ/mol (0.04%). That leaves out 1 whose repeat hadn't ended.", "products_less_reactants": {"enthalpy_at_298_K_kJ_per_mol": {"ωB97M-V": 168.2, "PBE0-D3(BJ)": 154.9, "r²SCAN-D4": 162.3, "ωB97M(2)": 169.5, "CCSD(T)": 162.9}, "agreement": "The 5 values agree on its sign. They span 15 kJ/mol, or 9% of ωB97M-V's.", "its_parts_kJ_per_mol": {"ωB97M-V electronic energy": 170.8, "spin–orbit shift": 0.0, "PBE0-D3(BJ) zero-point energy": 1.8, "heating to 298 K": -4.3}, "PBE0-D3(BJ)_entropy_at_298_K_J_per_mol_K": 51, "ωB97M-V_Gibbs_energy_at_1_bar_kJ_per_mol": {"298 K": 153, "500 K": 141, "700 K": 129}, "D3(BJ)_dispersion's_part_of_PBE0's_value_kJ_per_mol": 8.2}, "barrier": {"path": "One step, in the reactant's spin, in which one molecule of the co-reactant binds to the centre, and passes a hydrogen to the leaving ligand's donor atom. No other mechanism was searched, and one may be faster. Any complex of the two reactants isn't calculated here. Where a Lewis acid meets a base such as NH3 or H2O, the barrier from their complex can be higher by 100 kJ/mol or more.", "no_result": "In 32 tries the learned potential OrbMol-v2 found no saddle point that joins these reactants and products. That doesn't show that there is none."}, "species": [{"species": "Rh(hfac)(chd)", "name": "(1,3-cyclohexadiene)(hexafluoroacetylacetonato)rhodium", "formula": "C11H9F6O2Rh", "spin": "singlet", "spins_tried": ["singlet", "triplet"], "starts_relaxed": {"by the learned potential": 54, "by DFT, until clearly higher": 6}, "in_PBE0-D3(BJ)": {"bonds_to_the_centre": [{"ligand": "hfac", "count": 1, "binds": "by 2 of its 2 possible donor atoms", "distances_Å": {"Rh–O": [2.05, 2.05]}, "sum_of_those_bonds'_orders": 0.65, "ligand's_intrinsic_charge_e": -0.61}, {"ligand": "chd", "count": 1, "binds": "by 4 of its 4 possible donor atoms", "distances_Å": {"Rh–C": [2.067, 2.067, 2.113, 2.114]}, "sum_of_those_bonds'_orders": 1.99, "ligand's_intrinsic_charge_e": -0.02}], "angles_degrees": {"O–Rh–O": [89], "O–Rh–chd": [136]}, "centre's_charge_e": {"intrinsic": 0.63, "Bader": 0.68}, "dipole_moment_D": 3.84, "highest_filled_level_eV": -6.61, "orbital_gap_eV": 4.24, "zero_point_energy_kJ_per_mol": 507.5, "entropy_at_298_K_J_per_mol_K": 581, "strongest_harmonic_infrared_bands_[cm⁻¹,km/mol]": [[1194, 467], [1221, 165], [1235, 486], [1281, 438], [1679, 317]], "atoms_Å": "Rh 0.000 0.000 0.000; F -1.507 -4.414 -0.635; C -0.435 -4.306 0.151; F 0.367 -5.340 -0.109; F -0.841 -4.413 1.417; C 0.251 -2.950 -0.073; O -0.503 -1.980 0.175; C 1.569 -2.936 -0.516; C 2.251 -1.755 -0.789; C 3.686 -1.843 -1.330; F 4.525 -1.198 -0.519; F 4.119 -3.100 -1.447; F 3.759 -1.274 -2.535; O 1.852 -0.573 -0.668; H 2.070 -3.874 -0.683; C -0.960 2.192 -1.659; C -2.220 1.438 -1.216; C -1.992 0.702 0.077; C -1.218 1.238 1.120; C -0.038 1.942 0.704; C 0.169 1.993 -0.684; H -0.637 1.848 -2.643; H -1.157 3.265 -1.763; H -2.521 0.718 -1.979; H -3.068 2.121 -1.093; H -2.744 -0.032 0.350; H -1.382 0.992 2.162; H 0.714 2.243 1.424; H 1.155 2.296 -1.024"}}, {"species": "NH3", "name": "ammonia", "formula": "H3N", "smiles": "N", "spin": "singlet"}, {"species": "Rh(NH2)(chd)", "name": "amido(1,3-cyclohexadiene)rhodium", "formula": "C6H10NRh", "spin": "singlet", "spins_tried": ["singlet", "triplet"], "starts_relaxed": {"by the learned potential": 54, "by DFT, until clearly higher": 2}, "in_PBE0-D3(BJ)": {"bonds_to_the_centre": [{"ligand": "NH2", "count": 1, "distances_Å": {"Rh–N": 1.904}, "bond_order": 0.82, "relaxed_force_constant_N_per_m": 325, "ligand's_intrinsic_charge_e": -0.39}, {"ligand": "chd", "count": 1, "binds": "by 4 of its 4 possible donor atoms", "distances_Å": {"Rh–C": [2.062, 2.075, 2.093, 2.106]}, "sum_of_those_bonds'_orders": 2.09, "ligand's_intrinsic_charge_e": -0.15}], "angles_degrees": {"N–Rh–chd": [159]}, "centre's_charge_e": {"intrinsic": 0.54, "Bader": 0.53}, "dipole_moment_D": 0.9, "highest_filled_level_eV": -5.89, "orbital_gap_eV": 4.78, "zero_point_energy_kJ_per_mol": 394.9, "entropy_at_298_K_J_per_mol_K": 377, "strongest_harmonic_infrared_bands_[cm⁻¹,km/mol]": [[404, 53], [578, 22], [610, 72], [673, 36], [3032, 71]], "atoms_Å": "Rh 0.000 0.000 0.000; N -1.752 -0.716 0.210; H -2.108 -0.878 1.144; H -2.470 -0.947 -0.461; C 0.528 1.003 -2.657; C 1.202 -0.374 -2.592; C 1.549 -0.736 -1.169; C 2.073 0.242 -0.279; C 1.427 1.496 -0.327; C 0.362 1.582 -1.273; H 1.111 1.701 -3.269; H -0.453 0.925 -3.129; H 0.539 -1.141 -2.996; H 2.112 -0.399 -3.204; H 1.862 -1.763 -1.006; H 2.764 -0.001 0.518; H 1.613 2.254 0.423; H -0.292 2.445 -1.195"}}, {"species": "Hhfac", "name": "hexafluoroacetylacetone (enol)", "formula": "C5H2F6O2", "smiles": "O=C(/C=C(\\O)C(F)(F)F)C(F)(F)F", "spin": "singlet"}], "run_times": ["search over shapes, conformers and spins, with the learned potential OrbMol-v2, 4 runs (4 to 29 atoms): 11 to 392 s each on 4 vCPUs (AMD EPYC, Intel Xeon).", "PBE0-D3(BJ) relaxations and vibrations, in the DFT code (29 atoms): 1,597 s on 16 vCPUs (AMD EPYC).", "single points in four functionals, with PBE0's charges and bond orders, in the DFT code (29 atoms): 534 s on 16 vCPUs (AMD EPYC).", "PBE0-D3(BJ) relaxations and vibrations, in the DFT code (4 atoms): 7 s on 4 vCPUs (AMD EPYC).", "single points in four functionals, with PBE0's charges and bond orders, in the DFT code (4 atoms): 15 s on 4 vCPUs (AMD EPYC).", "PBE0-D3(BJ) relaxations and vibrations, in the DFT code, 2 runs (15 to 18 atoms): 81 to 288 s each on 8 vCPUs (AMD EPYC).", "single points in four functionals, with PBE0's charges and bond orders, in the DFT code, 2 runs (15 to 18 atoms): 58 to 317 s each on 8 vCPUs (AMD EPYC).", "PBE0 single points without and with spin–orbit coupling, in the DFT code (29 atoms): 37 s on 16 vCPUs (AMD EPYC).", "CCSD(T) in a triple-zeta basis, and MP2 in a quadruple-zeta one, in the DFT code (29 atoms): 199 s on one H200.", "PBE0 single points without and with spin–orbit coupling, in the DFT code (4 atoms): 3 s on 4 vCPUs (AMD EPYC).", "CCSD(T) in a triple-zeta basis, and MP2 in a quadruple-zeta one, in the DFT code (4 atoms): 3 s on 4 vCPUs (AMD EPYC).", "PBE0 single points without and with spin–orbit coupling, in the DFT code, 2 runs (15 to 18 atoms): 8 to 16 s each on 8 vCPUs (AMD EPYC).", "CCSD(T) in a triple-zeta basis, and MP2 in a quadruple-zeta one, in the DFT code, 2 runs (15 to 18 atoms): 437 to 618 s each on 16 vCPUs (AMD EPYC).", "search for the saddle point, with the learned potential OrbMol-v2 (33 atoms): 974 s on 4 vCPUs (AMD EPYC)."]}